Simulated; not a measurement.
{"formula": "Ba2MnPuO6", "space_group": "Fm-3m", "property": "magnetic ground state among collinear orders", "method": {"name": "r²SCAN+U (U = 1.7 eV on Mn)", "program": "dft", "known_error": "On oxides and halides with a U in our tests, it told rightly whether a magnet has a net moment or is an antiferromagnet in 158 of 184, missed measured ordered moments by 0.3 μB on average, and gave an order to 10 of 11 that really have none."}, "notes": ["The moments are spins alone, and a site's is that within a sphere whose radius is about 0.4 of its atom's shortest bond.", "The values with spin–orbit coupling rest on a further run, with no atom moved and the spins started along c. All the others leave it out. A small change in an actinide's spin doesn't show that the coupling matters little.", "A partly filled 5f shell has several states in r²SCAN, and a calculation can end in one that is up to 0.1 eV per atom above the lowest, with another gap and another ranking of the magnetic orders.", "The moments on plutonium are the spins alone, without the orbital moment, which opposes the spin and is usually as large or larger. The real moments on plutonium, and their order, may be quite different, or they may vanish.", "The fillings of the 5f orbitals in these states weren't compared, so some of the difference between them may not be a coupling of the spins.", "r²SCAN puts the filled 5f levels of plutonium too high and the empty ones too low, so the real gap may be much wider than r²SCAN's, as it was by 1.5 to 2 eV in our tests of three dioxides."], "caution": "Some of these results are doubtful; see the notes after them.", "structure": {"cell": {"a": 8.372}, "sites": [["Ba", "8c", 0.25, 0.25, 0.25], ["Mn", "4a", 0, 0, 0], ["Pu", "4b", 0.5, 0.5, 0.5], ["O", "24e", 0.2492, 0, 0]], "relaxed_in": "r²SCAN+U (U = 1.7 eV on Mn)", "starting_structure": "a calculated one from the Materials Project"}, "values": {"magnetic_order": "ferromagnetic", "kind_of_order_is_decided_in_this_method": true, "net_moment_μB_per_formula_unit": 7.0, "magnetisation_T": 0.56, "site_moments_μB": {"Mn": 3.85, "Pu": 2.63, "O": -0.08}, "with_spin_orbit": {"sizes_of_spin_moments_μB": {"Mn": 3.86, "Pu": 2.42}, "net_spin_moment_μB_per_formula_unit": 6.86}, "without_it_on_the_same_k_points": {"sizes_of_spin_moments_μB": {"Mn": 3.85, "Pu": 2.62}, "net_spin_moment_μB_per_formula_unit": 7.0}, "list_of_orders_from_another_structure_or_filling": [{"order": "parallel spins", "energy_meV_per_magnetic_atom": 0}, {"order": "spins opposed in 1/3 of the Mn–Pu pairs at 4.19 Å and 2/3 of the Mn–Mn pairs at 5.91 Å", "energy_meV_per_magnetic_atom": 64}, {"order": "spins opposed in half of the Mn–Pu pairs at 4.19 Å and none of the Mn–Mn pairs at 5.91 Å", "energy_meV_per_magnetic_atom": 136}, {"order": "Mn opposed to Pu (spins opposed in all of the Mn–Pu pairs at 4.19 Å and none of the Mn–Mn pairs at 5.91 Å) (1.5 μB on Pu)", "energy_meV_per_magnetic_atom": 317}]}, "ground_state": {"method": "r²SCAN+U", "program": "dft", "energy_above_hull_meV_per_atom": 22}, "notes_on_the_results": {"notes": ["By their coarse meshes of k-points, the list's energies can be several meV off.", "The runs in the list of orders had another structure, spin state or filling of the orbitals than the ground state, so their energies don't measure the coupling of its spins.", "Another structure of this formula, one from the Materials Project in space group I4/mmm, lies 16 meV per atom below the crystal.", "The pairs that O bridges at over 140° are Mn–O–Pu at 4.19 Å (180°).", "This is the lowest state found from 20 collinear starts. The list's distances and energies, per Mn or Pu atom, are from rougher runs with fewer k-points, on one structure close to the final one. With the two compared states relaxed and with the full k-points, the best other state lies 52 meV per Mn or Pu atom higher. The list leaves out further states, from +142 up.", "Parallel spins gain 166 meV per Mn or Pu atom on leaving the crystal's symmetry, under which the electrons share a degenerate level's orbitals equally. That comes from filling some of those orbitals rather than others, together with the distortion, and mostly from the filling if the atoms hardly move.", "A distortion to a lower symmetry strains the crystal by up to 0.4% and shifts atoms by up to 0.01 Å, which is averaged out in the structure that is given.", "The electrons with a U may settle in several states, and this is the lowest that a search found in this cell."]}}